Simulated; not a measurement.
{"formula": "LuCu4Al8", "space_group": "I4/mmm", "property": "electric field gradients and quadrupole couplings", "method": {"name": "r²SCAN", "program": "dft", "known_error": "In our tests on 74 crystals, 83 quadrupole couplings of various elements lay typically 10% from the measured ones, and within 25% four times in five, though small ones can be far off."}, "notes": ["The gradients are for atoms at rest. Vzz is the tensor's principal value of largest size. A coupling is the size of eQVzz/h, for the isotope's tabulated quadrupole moment Q (Stone, IAEA, INDC(NDS)-0833, 2021). A site's number counts its element's sites in the structure's order.", "Spin–orbit coupling is left out, which can move the gradients at and beside Lu. In our tests it moved some heavy elements' by next to nothing, and Bi's in Bi₂Se₃ by over half."], "caution": "Some of these results are doubtful; see the notes after them.", "values": {"sites": {"Lu": {"Vzz_1e21_V_per_m2": -1.5, "asymmetry": 0.0, "isotope": "175Lu", "quadrupole_coupling_size_MHz": 126, "highest_NQR_line_MHz": 27.1}, "Cu": {"Vzz_1e21_V_per_m2": -2.12, "asymmetry": 0.55, "Vzz_axis": "at 15° to its shortest bond (to Cu)", "isotope": "63Cu", "quadrupole_coupling_size_MHz": 11.3, "highest_NQR_line_MHz": 5.93}, "Al1": {"Vzz_1e21_V_per_m2": 1.49, "asymmetry": 0.47, "isotope": "27Al", "quadrupole_coupling_size_MHz": 5.28, "highest_NQR_line_MHz": 1.52}, "Al2": {"Vzz_1e21_V_per_m2": 1.5, "asymmetry": 0.11, "isotope": "27Al", "quadrupole_coupling_size_MHz": 5.31, "highest_NQR_line_MHz": 1.59}}}, "structure": {"cell": {"a": 8.71, "c": 5.062}, "sites": [["Lu", "2a", 0, 0, 0], ["Cu", "8f", 0.25, 0.25, 0.25], ["Al", "8i", 0.3475, 0, 0], ["Al", "8j", 0.2824, 0.5, 0]], "relaxed_in": "r²SCAN", "starting_structure": "a calculated one from the Materials Project"}, "ground_state": {"method": "r²SCAN", "program": "dft", "energy_above_hull_meV_per_atom": 3, "magnetic_order": "none"}, "notes_on_the_results": {"notes": ["By Löwdin's projections, Cu's d orbitals hold 9.70 electrons, and dxy + dx²−y² − (dxz + dyz)/2 − dz² is −0.03, with z along the axis of Vzz. These counts move charge from anions to cations, so they compare only between sites with like neighbours, and to about 0.03 electron. A positive imbalance makes Vzz more positive, but uneven p orbitals, which aren't counted, often outweigh it.", "At Lu, Al1 and Al2, a coarser mesh of k-points may change the gradient by up to a quarter, or by 0.04 × 10²¹ V/m² where it is small."]}, "run_times": {"this_property": ["r²SCAN single point with electric field gradients (13 atoms, 1,215 k-points): 12 s on 16 vCPUs (AMD EPYC).", "r²SCAN single point with electric field gradients (13 atoms, 500 k-points): 15 s on 4 vCPUs (AMD EPYC).", "r²SCAN single point (13 atoms, 500 k-points): 24 s on 4 vCPUs (AMD EPYC).", "Together these used 5.8 vCPU-minutes."]}}